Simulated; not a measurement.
{"formula": "Mg2PtGa8", "space_group": "P4/mmm", "property": "relaxed structure and formation energy", "method": {"name": "r²SCAN", "program": "dft", "known_error": "On alloys and other crystals with few anions or none in our tests, it missed measured formation enthalpies by 0.05 eV per atom and volumes by 1.5% on average. Its competing phases and elements may have used any of our builds. Put on one zero, their energies agreed within 0.13 meV per atom in nine of ten, but about one magnetic run in fifty ended in another state."}, "notes": ["A learned potential took the relaxation's first steps, and DFT finished it. No distortion of lower symmetry was looked for, except any that an order of spins or orbitals brings, so the crystal may be unstable against one.", "The values with spin–orbit coupling rest on a further run, with no atom moved. All the others leave it out.", "The hull is built from a list of measured and predicted phases of these elements, in the same method. Most of those were relaxed by a learned potential and then loosely by DFT, which in a few left the potential's cell as it was.", "In our tests the cohesive energies of 22 transition metals missed by 0.4 eV per atom on average, and a compound carries its elements' errors in proportion.", "The states at the Fermi level are averaged over about 0.1 eV.", "A label such as Ga1 counts that element's sites, in the structure's order.", "The formation energy is relative to hcp Mg, fcc Pt and α-Ga.", "Our list of phases has no other structure of this formula, so none was compared."], "structure": {"cell": {"a": 4.237, "c": 10.839}, "sites": [["Mg", "2g", 0, 0, 0.3182], ["Pt", "1a", 0, 0, 0], ["Ga", "2e", 0, 0.5, 0.5], ["Ga", "2h", 0.5, 0.5, 0.3049], ["Ga", "4i", 0, 0.5, 0.134]], "relaxed_in": "r²SCAN", "before_relaxation": {"source": "a calculated one from the Alexandria database", "space_group": "P4/mmm", "cell": {"a": 4.29, "c": 11.044}, "sites": [["Mg", "2g", 0, 0, 0.3204], ["Pt", "1a", 0, 0, 0], ["Ga", "2e", 0, 0.5, 0.5], ["Ga", "2h", 0.5, 0.5, 0.3092], ["Ga", "4i", 0, 0.5, 0.1336]]}}, "values": {"formation_energy_eV_per_atom": -0.178, "energy_above_hull_meV_per_atom": 97, "cohesive_energy_eV_per_atom": 3.07, "band_gap_eV": 0.0, "states_at_fermi_level_per_eV_per_atom": 0.34, "unenhanced_sommerfeld_coefficient_mJ_per_K2_per_mol_of_atoms": 0.8, "density_g_per_cm3": 6.84, "volume_Å3_per_atom": 17.69, "magnetic_order": "none", "formation_energy_with_spin_orbit_eV_per_atom": -0.175, "band_gap_with_spin_orbit_eV": 0.0, "states_at_fermi_level_with_spin_orbit_per_eV_per_atom": 0.34, "dimensions_of_bonding": 3, "is_polar": false, "nearest_neighbours_Å": {"Pt–Ga": 2.57, "Ga–Ga": 2.81, "Mg–Ga": 2.89}, "neighbours": {"Mg": "12 Ga (4 at 2.89, 4 at 2.91 and 4 at 3.00 Å)", "Pt": "8 Ga at 2.57 Å [cube]", "Ga1": "4 Mg at 2.89 Å and 8 Ga (4 at 2.99 and 4 at 3.00 Å) [cuboctahedron]", "Ga2": "8 Ga (4 at 2.81 and 4 at 2.99 Å) and 4 Mg at 3.00 Å [cuboctahedron]", "Ga3": "2 Pt at 2.57 Å, 7 Ga (2 at 2.81, 1 at 2.90 and 4 at 3.00 Å) and 2 Mg at 2.91 Å"}, "shortest_distances_of_other_pairs_Å": {"Mg–Pt": 3.45, "Mg–Mg": 3.94}, "lowest_mixture_of_other_formulas": [{"formula": "MgPtGa2", "space_group": "Cmcm", "share_of_atoms": 0.364, "formation_energy_eV_per_atom": -0.637, "structure_is_from": "OQMD"}, {"formula": "Mg2Ga5", "space_group": "I4/mmm", "share_of_atoms": 0.318, "formation_energy_eV_per_atom": -0.137, "structure_is_from": "the Materials Project"}, {"formula": "Ga", "share_of_atoms": 0.318}], "energy_above_that_mixture_meV_per_atom": 97}, "notes_on_the_results": {"notes": ["No moments survive from a start with parallel spins."]}, "run_times": {"relaxation_and_ground_state": ["The learned potential PET-MAD, first guess at the structure, which DFT may not use (11 atoms): 11 s on 4 vCPUs (AMD EPYC).", "r²SCAN single point, 4 runs (11 atoms): from 9 s (196 k-points, light settings) to 18 s (432 k-points) on 4 vCPUs (AMD EPYC), summing to 52 s.", "r²SCAN relaxation, 2 runs (11 atoms, 5 steps): 8 s (196 k-points) and 13 s (432 k-points) on 16 vCPUs (AMD EPYC).", "r²SCAN single point with band energies (11 atoms, 256 k-points, bands at 115 k-points): 5 s on 16 vCPUs (AMD EPYC).", "r²SCAN single point with density of states (11 atoms, 147 k-points, 1,176-point k-mesh for the density of states): 9 s on 16 vCPUs (AMD EPYC).", "r²SCAN+SOC single point with density of states (11 atoms, 147 k-points, 1,176-point k-mesh for the density of states): 24 s on 16 vCPUs (AMD EPYC).", "Together these used 20 vCPU-minutes."]}}